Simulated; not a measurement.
{"formula": "Y2ScTe3", "space_group": "Immm", "property": "Bader charges", "method": {"name": "r²SCAN+rVV10, with Bader's analysis of the density", "program": "our DFT code", "known_error": "In our tests on over 100 crystals, our DFT code's and VASP's mean charges of an element differed by 0.01 e in the median, and by about 0.3 e at most, in perchlorates, where our DFT code's match a calculation with all the electrons."}, "notes": ["Sites are numbered by element in the order of the structure's list, and are given only where an element's atoms differ by 0.05 e or more.", "A Bader charge is not an oxidation state: in a salt it's usually smaller, and in an alloy it also counts how the atoms share the space.", "Our own script averages the atoms' charges, and gives any maximum of the density on a bond between two like atoms of a non-metal or metalloid to those atoms.", "Electrons between the atoms, as in an electride, count as an atom's unless the density has a maximum there.", "The values leave out spin–orbit coupling."], "structure": {"cell": {"a": 4.283, "b": 6.046, "c": 12.843}, "sites": [["Y", "4i", 0, 0, 0.3261], ["Sc", "2a", 0, 0, 0], ["Te", "2d", 0.5, 0, 0.5], ["Te", "4j", 0.5, 0, 0.1569]], "relaxed_in": "r²SCAN+rVV10", "starting_structure": "a calculated one from the Alexandria database"}, "values": {"mean_charges_e": {"Y": 1.62, "Sc": 1.5, "Te": -1.58}, "charges_of_unlike_sites_e": {"Te1": -1.52, "Te2": -1.61}, "mean_basin_volumes_Å3": {"Y": 17.1, "Sc": 13.1, "Te": 39.7}}, "ground_state": {"method": "r²SCAN+rVV10", "program": "our DFT code", "energy_above_hull_meV_per_atom": 56, "magnetic_order": "none"}, "run_times": {"this_property": ["Our DFT code, r²SCAN+rVV10 single point with Bader charges (6 atoms, 540 k-points): 18 s on 4 vCPUs (AMD EPYC)."]}}